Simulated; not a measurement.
{"formula": "YSi", "space_group": "P2_1/m", "property": "surface energy and work function", "of": {"face": "(0 1 10)", "termination": "Si, with Y at 0.18 Å beneath it as cut"}, "method": {"name": "r²SCAN on a slab", "program": "dft", "known_error": "In our r²SCAN tests, work functions were 0.2 eV too low on average and up to 0.7 (37 faces of 16 crystals), and five elements' mean surface energies within 21% of measurement; compounds' are untested."}, "notes": ["The surface stress is rough: in our test on one face of a metal, it went from 0.8 to 1.9 N/m with the mesh and the thickness.", "The slab is bare and stoichiometric. A learned potential (PET-OMat) chose its cut and starting positions, from which r²SCAN relaxed it. A reconstruction may have been missed, and no other thickness was tried."], "values": {"surface_energy_J_per_m2": 1.16, "work_function_eV": 3.64, "tensile_surface_stress_averaged_over_directions_N_per_m": 1.3, "outer_atoms_move_out_from_slab_middle_A": {"Si": 0.0}}, "structure": {"cell": {"a": 5.7, "b": 3.843, "c": 39.734, "beta": 93.57}, "sites": [["Y", "2e", 0.0114, 0.25, 0.086], ["Y", "2e", 0.0632, 0.25, 0.586], ["Y", "2e", 0.1482, 0.25, 0.7859], ["Y", "2e", 0.2529, 0.25, 0.9859], ["Y", "2e", 0.3216, 0.25, 0.1859], ["Y", "2e", 0.4241, 0.25, 0.3859], ["Y", "2e", 0.4764, 0.25, 0.886], ["Y", "2e", 0.6499, 0.25, 0.286], ["Y", "2e", 0.735, 0.25, 0.4859], ["Y", "2e", 0.8374, 0.25, 0.6859], ["Si", "2e", 0.1254, 0.25, 0.2576], ["Si", "2e", 0.2098, 0.25, 0.4575], ["Si", "2e", 0.3378, 0.25, 0.6575], ["Si", "2e", 0.5114, 0.25, 0.0575], ["Si", "2e", 0.5387, 0.25, 0.5575], ["Si", "2e", 0.6231, 0.25, 0.7575], ["Si", "2e", 0.7533, 0.25, 0.9576], ["Si", "2e", 0.7966, 0.25, 0.1576], ["Si", "2e", 0.9246, 0.25, 0.3575], ["Si", "2e", 0.9517, 0.25, 0.8575]], "relaxed_in": "r²SCAN", "starting_structure": "a calculated one from the Open Quantum Materials Database", "slab": {"atoms": 160, "thickness_A": 11.0, "surface_cell": {"a": 5.7, "b": 55.28, "gamma": 92.6}}}, "ground_state": {"method": "r²SCAN", "program": "dft", "energy_above_hull_meV_per_atom": 0, "magnetic_order": "none"}, "notes_on_the_results": {"notes": ["The cut breaks 19.1 Y–Si (2.95 to 3.17 Å), 9.5 Y–Y (3.53 to 3.70 Å) and 3.2 Si–Si (2.48 to 2.49 Å) bonds per nm², for the two new faces together."]}, "run_times": {"this_property": ["The learned potential PET-OMat, first guess at the structure, which DFT may not use (40 atoms): 10 s on 4 vCPUs (AMD EPYC).", "The learned potential PET-OMat, screening and relaxations of candidate slabs, 4 runs: from 81 s (at most 112 atoms, 1 face) to 5.0 min (at most 112 atoms, 8 faces) on 16 vCPUs (AMD EPYC), summing to 11 min.", "r²SCAN relaxation in a fixed cell, 3 runs (cell with vacuum, 5 steps): from 2.2 min (40 atoms, 70 k-points) to 7.2 min (160 atoms, 7 k-points) on 16 vCPUs (Intel Xeon), summing to 12 min.", "r²SCAN single point, 6 runs: from 57 s (40 atoms, 360 k-points) to 4.4 min (80 atoms, 30 k-points, cell with vacuum) on 16 vCPUs, summing to 13 min.", "Together these used 9.7 vCPU-hours.", "These runs were for 3 cuts of its faces together."]}}